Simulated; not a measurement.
{"property": "hyperfine couplings of a paramagnetic defect, as ESR and ENDOR would see them", "host": "silicon", "formula": "Si", "defect": "Mg on a site of Si", "symbol": "Mg_Si", "charge": 1, "spin_S": "3/2", "method": "Every coupling is calculated by DFT, and not measured, in the plane-wave PAW program VASP 6.6.1 (a patched build), with the tensors as in Szász, Hornos, Marsman and Gali (Phys. Rev. B 88, 075202). Each is under its method's name: the screened hybrid HSE06; DD-PBE0, an unscreened hybrid with a share of 1/ε∞ = 0.089 of exact exchange (with ε∞ from HSE06 in our DFT code); the meta-GGA r²SCAN; or the GGA PBEsol. With less exact exchange a trapped carrier tends to spread further. The cell has 216 sites, on r²SCAN's lattice from our DFT code, with the Γ point alone, a cutoff of 405 eV and the PAW files Mg_pv and Si_GW. The starting structure and the spin came from an earlier search over sites, shapes and spins, in r²SCAN and HSE06 in our DFT code. HSE06 relaxed it at that spin, aiming at forces under 0.05 eV/Å. Each method was then made self-consistent at that one structure and spin, from HSE06's orbitals. To show the one k-point's error, which is probably smaller in the hybrids, PBEsol was also run on a 2×2×2 Monkhorst–Pack mesh. It leaves out the frozen core's polarisation at Mg and Si. The calculation is scalar-relativistic, with no spin–orbit coupling, and so has no g shift and no orbital term. It has no vibrations either. Nuclear spins, moments and abundances are from EasySpin's table, after Stone (IAEA INDC(NDS)-0658 and 0650).", "lab_check": "For nuclei other than transition-metal guests' own, the method passed its check against 73 measured couplings of 45 centres: HSE06's median error in a coupling's size was 7%, with 65 within 30%. DD-PBE0's was 7%, r²SCAN's 10% and PBEsol's 19%. HSE06's median error in 16 measured quadrupole couplings' sizes was 8%, and 58 of 71 centres had the point group of their source's model. Signs weren't checked, and many of the measured values were read from abstracts or from others' tables. Another 8 measured centres have no finished calculation.", "known_error": "In tests in HSE06 on a few centres, the largest coupling of the atom with the most spin changed by up to 7% in a cell twice as large (5 centres, in SiC, AlN, Si₃N₄ and HfO₂), by up to 3% with a higher cutoff and finer grids (9 centres), and by under 1% when relaxed further (10). In the first two of those tests, weaker couplings changed by up to 11% and 6%. All of those were at the Γ point. For five more centres in smaller cells of InGaZnO₄, In₂O₃ and ZnO, three of them at a mean-value point, the higher cutoff and finer grids changed none by over 4%. In narrower gaps the spin reaches further, and the errors are larger: for Se⁺ in Si, in PBEsol, 512 sites on a mesh changed the nearest Si's coupling by about 20%, and a weaker one by over a factor of two. Each PAW file was tested on a few small radicals or free ions, against all-electron X2C in PySCF in the same functional, with the coupling's operator by our own code. Each isotope below has VASP's error in a for the worst test with s-like spin, and for the worst with pure p or d spin, whose a comes from polarisation alone, where there was such a test. Those errors are percentages of the all-electron HSE06 value, and a positive one lies on the side away from zero. With p or d spin, much of r²SCAN's and PBEsol's difference from HSE06 in a is this error in the core's treatment, so b and the atoms' spins compare the functionals more fairly. The field gradients weren't tested in that way. Quadrupole couplings of B, Zn, Ga, Ge and In may be somewhat off. Searching 47 defects again, with three times the random moves, found a state that was over 0.1 eV lower at 5 of their 154 stable charges (3%), all in oxides.", "definitions": "Couplings are for H = S·A·I, with the state's whole spin S, and include the sign of the isotope's magnetic moment. The isotropic part a is the contact term. The axial part b is half of the dipolar principal value of largest size, so an axial tensor has a + 2b along its axis and a − b across it. At g = 2, 28.0 MHz splits a line by 1 mT. Vzz is the electric field gradient's principal value of largest size, and η is |Vxx − Vyy|/|Vzz|. In the methods other than HSE06, b and Vzz are from the principal values whose axes lie nearest to HSE06's. An atom's spin is the net spin, in electrons, of all the space that is nearer to it than to any other atom, so a vacancy's is shared among its neighbours. The parts by angular momentum are those within its PAW sphere, which misses much of a diffuse orbital and can take in some of a neighbour's. Places are in Å from the defect's middle. They and the axes are in the Cartesian frame of the primitive cell below. A small v is a vacancy.", "notes": ["Another state, with Sz = 1/2, was relaxed too, and in HSE06 lies 0.12 eV above this one. That one has opposed spins, and so is a mixture of spin states, whose own energies usually lie further apart.", "In r²SCAN, PBEsol and PBEsol on the mesh the spin has clearly less symmetry than the point group given, so the values there are means over unlike nuclei or directions.", "In PBEsol on the mesh a level is partly filled, or a filled one lies above an empty one, so there the state isn't a gapped ground state at this spin."], "structure_in_HSE06": {"in_words": "One Mg lies on a 4-fold site of Si, with 4 Si at 2.59 to 2.62 Å.", "atoms_as_element_x_y_z_spin": ["Mg 0.00 0.00 0.00 0.34", "Si -1.50 -1.50 -1.49 0.32", "Si -1.48 1.52 1.53 0.32", "Si 1.53 1.53 -1.48 0.32", "Si 1.52 -1.48 1.53 0.32"]}, "spin_on_all_atoms_by_element": {"HSE06": {"Mg": 0.34, "Si": 2.65}, "DD-PBE0": {"Mg": 0.3, "Si": 2.7}, "r²SCAN": {"Mg": 0.3, "Si": 2.7}, "PBEsol": {"Mg": 0.24, "Si": 2.76}, "PBEsol on the mesh": {"Mg": 0.3, "Si": 2.7}}, "isotopes": {"²⁵Mg": {"I": "5/2", "γ/2π_MHz/T": -2.608, "Q_barn": 0.199, "natural_abundance_percent": 10.0, "tests_on_radicals": {"with s-like spin": {"all_electron_a_in_HSE06_MHz": -177, "VASP's_error_percent": {"HSE06": 0, "r²SCAN": -6, "PBEsol": 0}}, "VASP's_error_in_b_in_HSE06_percent": 1}}, "²⁹Si": {"I": "1/2", "γ/2π_MHz/T": -8.465, "natural_abundance_percent": 4.6832, "tests_on_radicals": {"with s-like spin": {"all_electron_a_in_HSE06_MHz": -416, "VASP's_error_percent": {"HSE06": 1, "r²SCAN": -5, "PBEsol": 2}}, "with pure p spin": {"all_electron_a_in_HSE06_MHz": -145, "VASP's_error_percent": {"HSE06": 3, "r²SCAN": -15, "PBEsol": 8}}, "VASP's_error_in_b_in_HSE06_percent": -1}}}, "about_the_shells": "No symmetry was imposed on the runs. The approximate point group has those of the crystal's operations that keep the nearby atoms within 0.07 Å (0.2 Å in a flexible network, if its bonds match), and the main spins and their couplings within 15%, in HSE06 or on a mesh if one was run. Spins and tensors are averaged over it, since the supercell and its k-point often have less symmetry than the defect. Where they split like nuclei by more than that, the group found is too low. A shell is the nuclei of one element that lie about as far from the defect's middle and whose principal values match within about 5% of the largest, by symmetry or by chance. Its values are their mean, and its place, neighbours and axis are those of one of them. Only the defect's own atoms, those with the most spin and the most strongly coupled are given, and none that lies nearly as close to the defect's image in the next cell. The values are for one frozen structure, whose spin can be gathered on fewer atoms than ESR finds. A real centre that hops or tunnels between like distortions shows their average, and one on another of the host's sites may differ.", "approximate_point_group": "Td", "shells": [{"nucleus": "²⁵Mg", "count": 1, "role": "the defect's own and the one with the most spin in HSE06", "place_Å": "0.00 0.00 0.00", "neighbours": "4 Si at 2.59 to 2.62 Å", "spin_on_each_atom": {"HSE06": 0.344, "DD-PBE0": 0.297, "r²SCAN": 0.3, "PBEsol": 0.243, "PBEsol on the mesh": 0.3}, "spin_in_its_sphere_in_HSE06": {"s": -0.006, "p": 0.059, "d": 0.01}, "isotropic_a_MHz": {"HSE06": 5.49, "DD-PBE0": 2.99, "r²SCAN": 0.16, "PBEsol": 0.09, "PBEsol on the mesh": 0.26}, "axial_b_MHz": {"HSE06": 0.0, "DD-PBE0": 0.0, "r²SCAN": 0.0, "PBEsol": 0.0, "PBEsol on the mesh": 0.0}, "principal_values_in_HSE06_MHz": [5.49, 5.49, 5.49], "quadrupole_coupling_eQVzz/h_MHz": {"HSE06": 0.0, "DD-PBE0": 0.0, "r²SCAN": 0.0, "PBEsol": 0.0, "PBEsol on the mesh": 0.0}}, {"nucleus": "²⁹Si", "count": 4, "place_Å": "-1.50 -1.50 -1.49", "from_the_nearest_atom_with_the_most_spin_Å": 2.59, "neighbours": "3 Si at 2.33 Å and 1 Mg at 2.59 Å", "spin_on_each_atom": {"HSE06": 0.324, "DD-PBE0": 0.279, "r²SCAN": 0.28, "PBEsol": 0.23, "PBEsol on the mesh": 0.263}, "spin_in_its_sphere_in_HSE06": {"s": 0.009, "p": 0.13, "d": 0.003}, "isotropic_a_MHz": {"HSE06": -20.1, "DD-PBE0": -15.5, "r²SCAN": -23.9, "PBEsol": -15.2, "PBEsol on the mesh": -17.5}, "axial_b_MHz": {"HSE06": -13.5, "DD-PBE0": -11.5, "r²SCAN": -11.4, "PBEsol": -9.05, "PBEsol on the mesh": -10.6}, "principal_values_in_HSE06_MHz": [-47.2, -6.5, -6.5], "axis_of_b_in_HSE06": "0.58 0.58 0.58"}, {"nucleus": "²⁹Si", "count": 12, "place_Å": "-4.09 -1.35 -4.08", "from_the_nearest_atom_with_the_most_spin_Å": 5.93, "neighbours": "4 Si at 2.35 to 2.36 Å", "spin_on_each_atom": {"HSE06": 0.036, "DD-PBE0": 0.035, "r²SCAN": 0.035, "PBEsol": 0.033, "PBEsol on the mesh": 0.036}, "spin_in_its_sphere_in_HSE06": {"s": 0.002, "p": 0.015, "d": 0.001}, "isotropic_a_MHz": {"HSE06": -4.33, "DD-PBE0": -3.73, "r²SCAN": -5.24, "PBEsol": -3.69, "PBEsol on the mesh": -5.19}, "axial_b_MHz": {"HSE06": -1.73, "DD-PBE0": -1.63, "r²SCAN": -1.64, "PBEsol": -1.41, "PBEsol on the mesh": -1.58}, "principal_values_in_HSE06_MHz": [-7.8, -2.64, -2.56], "axis_of_b_in_HSE06": "0.62 0.49 0.62"}, {"nucleus": "²⁹Si", "count": 12, "place_Å": "-5.44 0.01 5.49", "from_the_nearest_atom_with_the_most_spin_Å": 7.73, "neighbours": "4 Si at 2.35 to 2.36 Å", "spin_on_each_atom": {"HSE06": 0.016, "DD-PBE0": 0.016, "r²SCAN": 0.016, "PBEsol": 0.017, "PBEsol on the mesh": 0.017}, "spin_in_its_sphere_in_HSE06": {"s": 0.001, "p": 0.007, "d": 0.001}, "isotropic_a_MHz": {"HSE06": -1.69, "DD-PBE0": -1.51, "r²SCAN": -2.16, "PBEsol": -1.7, "PBEsol on the mesh": -2.94}, "axial_b_MHz": {"HSE06": -0.78, "DD-PBE0": -0.8, "r²SCAN": -0.81, "PBEsol": -0.78, "PBEsol on the mesh": -0.65}, "principal_values_in_HSE06_MHz": [-3.26, -0.97, -0.84], "axis_of_b_in_HSE06": "0.68 0.28 -0.68"}, {"nucleus": "²⁹Si", "count": 12, "place_Å": "0.01 -2.73 2.78", "from_the_nearest_atom_with_the_most_spin_Å": 3.9, "neighbours": "4 Si at 2.33 to 2.36 Å", "spin_on_each_atom": {"HSE06": 0.03, "DD-PBE0": 0.032, "r²SCAN": 0.029, "PBEsol": 0.033, "PBEsol on the mesh": 0.034}, "spin_in_its_sphere_in_HSE06": {"p": 0.009, "d": 0.004}, "isotropic_a_MHz": {"HSE06": 1.51, "DD-PBE0": 1.17, "r²SCAN": -0.19, "PBEsol": 0.47, "PBEsol on the mesh": -0.51}, "axial_b_MHz": {"HSE06": -1.18, "DD-PBE0": -1.13, "r²SCAN": -1.11, "PBEsol": -1.02, "PBEsol on the mesh": -1.01}, "principal_values_in_HSE06_MHz": [2.78, 2.6, -0.84], "axis_of_b_in_HSE06": "0.13 0.70 -0.70"}], "zero_field_splitting": {"about": "It's for H = D(Sz² − S(S+1)/3) + E(Sx² − Sy²), and has only the electrons' magnetic dipole interaction, in one spin-polarised determinant. That leaves out spin–orbit coupling, which matters beside heavier atoms, or where two spins share one atom or a diatomic. It isn't corrected for spin contamination, which can change it by tens of per cent. A D or an E under about 150 MHz can be wholly the supercell's, and where E is near D/3, D's sign means little. Unless symmetry makes it zero, a small E beside a large D is rough, and is given only as a bound. It missed its check against 8 measured centres in diamond, SiC and h-BN: HSE06's median error in D's size was 42%, with 6 too large, and PBEsol's was 23%.", "D_MHz": {"HSE06": 0, "DD-PBE0": 0, "r²SCAN": 0, "PBEsol": 0}, "size_of_E_MHz": {"HSE06": 0, "DD-PBE0": 0, "r²SCAN": 0, "PBEsol": 0}}, "agreement_between_methods": {"about": "Each is against HSE06. The overlap is 1 − Σ|s − s′|/Σ(|s| + |s′|) over all atoms, and is 1 where their spins are the same. The counts and the mean are over the shells above that have a principal value of 5 MHz or more in HSE06, and the mean is of the changes' sizes, in the principal value whose axis lies nearest to that of HSE06's largest.", "DD-PBE0": {"overlap_of_the_atoms'_spins": 0.92, "shells_with_the_same_sign_of_a": "3 of 3", "same_strongest_shell": true, "mean_change_in_the_largest_principal_value_percent": 25}, "r²SCAN": {"overlap_of_the_atoms'_spins": 0.92, "shells_with_the_same_sign_of_a": "3 of 3", "same_strongest_shell": true, "mean_change_in_the_largest_principal_value_percent": 36}, "PBEsol": {"overlap_of_the_atoms'_spins": 0.83, "shells_with_the_same_sign_of_a": "3 of 3", "same_strongest_shell": true, "mean_change_in_the_largest_principal_value_percent": 48}}, "host_crystal": {"space_group": "Fd-3m", "primitive_cell_Å": ["0.0000 2.7221 -2.7221", "-2.7221 -2.7221 0.0000", "0.0000 2.7221 2.7221"], "supercell_matrix": [[-3, -6, -3], [-3, 0, 3], [-3, 0, -3]], "nearest_image_Å": 16.3}, "run_times": ["a rough start in PBEsol or PBEsol+U, an HSE06 relaxation, and the couplings in HSE06 and then in the three other methods, and in PBEsol on a mesh, in VASP (216 atoms): 9,846 s on 32 vCPUs (AMD EPYC).", "a rough start in PBEsol or PBEsol+U and an HSE06 relaxation of the other state, in VASP (216 atoms): 4,426 s on 32 vCPUs (AMD EPYC)."]}